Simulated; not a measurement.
{"formula": "C22H20N2O18U2", "space_group": "P-1", "property": "electric field gradients and quadrupole couplings", "method": {"name": "r²SCAN+rVV10", "program": "dft", "known_error": "In our tests on 74 crystals, 83 quadrupole couplings of various elements lay typically 10% from the measured ones, and within 25% four times in five, though small ones can be far off."}, "notes": ["The gradients are for atoms at rest. Vzz is the tensor's principal value of largest size. A coupling is the size of eQVzz/h, for the isotope's tabulated quadrupole moment Q (Stone, IAEA, INDC(NDS)-0833, 2021). A site's number counts its element's sites in the structure's order. The gradients are calculated with harder PAW data than usual, which can change the gradients at elements other than U by about a tenth.", "Spin–orbit coupling is left out, which can move the gradients at and beside U. In our tests it moved some heavy elements' by next to nothing, and Bi's in Bi₂Se₃ by over half.", "Our tests had no ²H, and no ¹⁴N in a molecule. Where water or a CH₃, NH₃ or NH₄ group turns, a measured coupling is an average, and can be far smaller.", "The remaining notes are on the crystal's structure and ground state.", "The gap in r²SCAN+rVV10 is typically 20 to 30% too narrow, by our tests.", "With spin–orbit coupling a gap in r²SCAN+rVV10 is usually too narrow, so it needn't be nearer the real one than the gap without."], "caution": "Some of these results are doubtful; see the notes after them.", "values": {"sites": {"N": {"Vzz_1e21_V_per_m2": 1.58, "asymmetry": 0.45, "isotope": "14N", "quadrupole_coupling_size_MHz": 0.78, "highest_NQR_line_MHz": 0.673}, "H1": {"Vzz_1e21_V_per_m2": 2.93, "asymmetry": 0.1, "isotope": "2H", "quadrupole_coupling_size_MHz": 0.203, "highest_NQR_line_MHz": 0.157}, "H2": {"Vzz_1e21_V_per_m2": 2.72, "asymmetry": 0.05, "isotope": "2H", "quadrupole_coupling_size_MHz": 0.188, "highest_NQR_line_MHz": 0.144}, "H3": {"Vzz_1e21_V_per_m2": 2.55, "asymmetry": 0.07, "isotope": "2H", "quadrupole_coupling_size_MHz": 0.176, "highest_NQR_line_MHz": 0.135}, "H4": {"Vzz_1e21_V_per_m2": 2.59, "asymmetry": 0.04, "isotope": "2H", "quadrupole_coupling_size_MHz": 0.179, "highest_NQR_line_MHz": 0.136}, "H5": {"Vzz_1e21_V_per_m2": 2.64, "asymmetry": 0.08, "isotope": "2H", "quadrupole_coupling_size_MHz": 0.183, "highest_NQR_line_MHz": 0.14}, "H6": {"Vzz_1e21_V_per_m2": 2.42, "asymmetry": 0.13, "isotope": "2H", "quadrupole_coupling_size_MHz": 0.167, "highest_NQR_line_MHz": 0.131}, "H7": {"Vzz_1e21_V_per_m2": 2.69, "asymmetry": 0.08, "isotope": "2H", "quadrupole_coupling_size_MHz": 0.186, "highest_NQR_line_MHz": 0.143}, "H8": {"Vzz_1e21_V_per_m2": 2.62, "asymmetry": 0.03, "isotope": "2H", "quadrupole_coupling_size_MHz": 0.181, "highest_NQR_line_MHz": 0.137}, "H9": {"Vzz_1e21_V_per_m2": 2.65, "asymmetry": 0.09, "isotope": "2H", "quadrupole_coupling_size_MHz": 0.183, "highest_NQR_line_MHz": 0.142}, "H10": {"Vzz_1e21_V_per_m2": 2.62, "asymmetry": 0.03, "isotope": "2H", "quadrupole_coupling_size_MHz": 0.181, "highest_NQR_line_MHz": 0.137}, "U": {"Vzz_1e21_V_per_m2": 98.8, "asymmetry": 0.31, "Vzz_axis": "towards a neighbouring O"}, "C1": {"Vzz_1e21_V_per_m2": 4.83, "asymmetry": 0.32}, "C2": {"Vzz_1e21_V_per_m2": 0.95, "asymmetry": 0.94}, "C3": {"Vzz_1e21_V_per_m2": -4.01, "asymmetry": 0.92}, "C4": {"Vzz_1e21_V_per_m2": -4.14, "asymmetry": 0.98}, "C5": {"Vzz_1e21_V_per_m2": 2.67, "asymmetry": 0.31}, "C6": {"Vzz_1e21_V_per_m2": 4.75, "asymmetry": 0.7}, "C7": {"Vzz_1e21_V_per_m2": 5.05, "asymmetry": 0.31}, "C8": {"Vzz_1e21_V_per_m2": 3.67, "asymmetry": 0.15}, "C9": {"Vzz_1e21_V_per_m2": -1.18, "asymmetry": 0.58}, "C10": {"Vzz_1e21_V_per_m2": 4.03, "asymmetry": 0.26}, "C11": {"Vzz_1e21_V_per_m2": 4.26, "asymmetry": 0.3}, "O1": {"Vzz_1e21_V_per_m2": -13.2, "asymmetry": 0.43, "isotope": "17O", "quadrupole_coupling_size_MHz": 8.16, "highest_NQR_line_MHz": 2.36}, "O2": {"Vzz_1e21_V_per_m2": -10.7, "asymmetry": 0.87, "isotope": "17O", "quadrupole_coupling_size_MHz": 6.61, "highest_NQR_line_MHz": 1.79}, "O3": {"Vzz_1e21_V_per_m2": -14.4, "asymmetry": 0.18, "isotope": "17O", "quadrupole_coupling_size_MHz": 8.91, "highest_NQR_line_MHz": 2.65}, "O4": {"Vzz_1e21_V_per_m2": -11.8, "asymmetry": 0.66, "isotope": "17O", "quadrupole_coupling_size_MHz": 7.3, "highest_NQR_line_MHz": 2.04}, "O5": {"Vzz_1e21_V_per_m2": 0.57, "asymmetry": 0.35, "isotope": "17O", "quadrupole_coupling_size_MHz": 0.352, "highest_NQR_line_MHz": 0.103}, "O6": {"Vzz_1e21_V_per_m2": 12.1, "asymmetry": 0.14, "isotope": "17O", "quadrupole_coupling_size_MHz": 7.48, "highest_NQR_line_MHz": 2.24}, "O7": {"Vzz_1e21_V_per_m2": 15.1, "asymmetry": 0.41, "isotope": "17O", "quadrupole_coupling_size_MHz": 9.37, "highest_NQR_line_MHz": 2.72}, "O8": {"Vzz_1e21_V_per_m2": 0.56, "asymmetry": 0.6, "isotope": "17O", "quadrupole_coupling_size_MHz": 0.346, "highest_NQR_line_MHz": 0.098}, "O9": {"Vzz_1e21_V_per_m2": -11.2, "asymmetry": 0.75, "isotope": "17O", "quadrupole_coupling_size_MHz": 6.96, "highest_NQR_line_MHz": 1.92}}}, "structure": {"cell": {"a": 7.123, "b": 8.565, "c": 11.182, "alpha": 97.7, "beta": 98.05, "gamma": 107.88}, "sites": [["N", "2i", 0.1176, 0.128, 0.3622], ["H", "2i", -0.0031, 0.1567, 0.3229], ["H", "2i", 0.0031, 0.6425, 0.7807], ["H", "2i", 0.0745, 0.2143, 0.5333], ["H", "2i", 0.0878, 0.6317, 0.9324], ["H", "2i", 0.1649, 0.0405, 0.1922], ["H", "2i", 0.1715, 0.5737, 0.4244], ["H", "2i", 0.351, 0.1327, 0.6415], ["H", "2i", 0.4137, 0.4692, 0.6739], ["H", "2i", 0.4397, 0.9459, 0.2814], ["H", "2i", 0.5001, 0.6811, 0.7466], ["U", "2i", 0.3754, 0.2535, 0.9525], ["C", "2i", 0.0839, 0.3612, 0.7519], ["C", "2i", 0.1381, 0.6588, 0.8468], ["C", "2i", 0.1651, 0.1564, 0.4854], ["C", "2i", 0.2147, 0.056, 0.2901], ["C", "2i", 0.2425, 0.5333, 0.8077], ["C", "2i", 0.2585, 0.6237, 0.5983], ["C", "2i", 0.2749, 0.838, 0.874], ["C", "2i", 0.3174, 0.1089, 0.5421], ["C", "2i", 0.3657, 0.5747, 0.7046], ["C", "2i", 0.3682, 0.0064, 0.3429], ["C", "2i", 0.4207, 0.0294, 0.4709], ["O", "2i", 0.0621, 0.6529, 0.3284], ["O", "2i", 0.1243, 0.2376, 0.7867], ["O", "2i", 0.1928, 0.74, 0.6106], ["O", "2i", 0.2025, 0.9535, 0.8649], ["O", "2i", 0.2019, 0.2465, 0.0541], ["O", "2i", 0.2459, 0.5335, 0.49], ["O", "2i", 0.3701, 0.5176, 0.9093], ["O", "2i", 0.4508, 0.7485, 0.1484], ["O", "2i", 0.4617, 0.8647, 0.9072]], "relaxed_in": "r²SCAN+rVV10", "starting_structure": "a measured one from the Crystallography Open Database"}, "ground_state": {"method": "r²SCAN+rVV10", "program": "dft", "energy_above_hull_meV_per_atom": 169, "magnetic_order": "none"}, "notes_on_the_results": {"notes": ["Where the asymmetry is near 1, Vzz's sign and axis say little."]}, "run_times": {"this_property": ["r²SCAN+rVV10 single point with electric field gradients (64 atoms, 72 k-points, 800 eV cutoff): 5.2 min on 16 vCPUs (AMD EPYC)."]}}